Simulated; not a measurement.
{"formula": "Cs2MgI3Br", "space_group": "Immm", "property": "spin–orbit splittings at the band edges", "method": {"name": "r²SCAN with spin–orbit coupling", "program": "dft", "known_error": "In our tests on 11 semiconductors with no atom heavier than tellurium, r²SCAN's split-off energies were typically 5% under the measured ones (in Carrier and Wei, arXiv:cond-mat/0403409), while its gaps are usually too narrow, and its spin splittings have had only one test against measurement (Sakano et al., arXiv:1205.3005)."}, "notes": ["The bands, and so the gap, were made self-consistent with spin–orbit coupling, with no atom moved.", "The crystal has an inversion, which with time reversal keeps every level twofold, so no band's spins are split.", "Coordinates of k are in the reciprocal axes of the conventional cell.", "The remaining notes are on the crystal's structure and ground state.", "The gap of a halide in r²SCAN+rVV10 is typically 25 to 35% too narrow, by our tests.", "With spin–orbit coupling a gap in r²SCAN+rVV10 is usually too narrow, so it needn't be nearer the real one than the gap without."], "values": {"r²SCAN_gap_without_the_coupling_eV": 3.62, "r²SCAN_gap_with_the_coupling_eV": 3.44, "valence_top_at": "zone-boundary point k = (0.5, 0.5, 0)", "conduction_bottom_at": "Γ", "valence_spin_splitting_meV": 0, "valence_spin_splitting_coefficient_α_eV_Å": 0, "conduction_spin_splitting_meV": 0, "conduction_spin_splitting_coefficient_α_eV_Å": 0}, "structure": {"cell": {"a": 5.401, "b": 5.791, "c": 18.826}, "sites": [["Cs", "4i", 0, 0, 0.3588], ["Mg", "2a", 0, 0, 0], ["I", "2d", 0.5, 0, 0.5], ["I", "4i", 0, 0, 0.1563], ["Br", "2b", 0, 0.5, 0.5]], "relaxed_in": "r²SCAN+rVV10", "starting_structure": "a calculated one from the Alexandria database"}, "ground_state": {"method": "r²SCAN+rVV10", "program": "dft", "energy_above_hull_meV_per_atom": 21, "magnetic_order": "none"}, "notes_on_the_results": {"notes": ["Without the coupling, neither edge is a threefold level that lies clear of the other bands, so no split-off energy is given."]}, "run_times": {"this_property": ["r²SCAN single point, 2 runs (7 atoms): 11 s (36 k-points) and 30 s (147 k-points) on 4 vCPUs (Intel Xeon).", "r²SCAN single point with band energies, 2 runs (7 atoms, 36 k-points): 19 s (bands at 16 k-points) and 22 s (bands at 63 k-points) on 4 vCPUs (Intel Xeon).", "r²SCAN+SOC single point with band energies (7 atoms, 36 k-points, with a search for the band edges over many further k-points): 10 s on 16 vCPUs (Intel Xeon).", "Together these used 8.1 vCPU-minutes."]}}